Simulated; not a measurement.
{"material": "amorphous Ge₈Te₇₈Se₁₄", "family": "selector and phase-change alloys", "design": {"base": "Te", "second": "Ge", "second_percent": 8, "third": "Se", "third_percent": 14, "fourth": null, "fourth_percent": 0}, "nominal_atomic_percent": {"Ge": 8.0, "Se": 14.0, "Te": 78.0}, "method": "One cell of this glass, which learned potentials quenched from the melt and DFT then relaxed. One cell's values scatter about the glass's. The melts were cooled under a load, which was chosen to bring six trial glasses near their measured densities. So fast a quench leaves more disorder than a real glass has, and the composition may really crystallise or unmix. VASP then calculated the cells in r²SCAN+rVV10 at one k-point, without spin. A learned potential proposes how the ions follow a strain or a field, and directions in which it slides are pinned. That can leave one cell's modulus a fifth too high. The moduli are Voigt's averages, an upper bound. Neighbours are counted within 0.4 Å of the sum of their covalent radii but not across four-membered rings, and their means are over the atoms. The mean bond length averages each kind of bond's median. The formation energy is from the elements' crystals and molecules, with no correction. The electrons' responses are plain r²SCAN's. The spectrum is of independent electrons on a finer mesh, with the empty bands raised by HSE06's shift. Tauc's line is fitted where α is 100,000 to 400,000 per cm. The index is at 1550 nm, from that spectrum alone. The index leaves out the defects' absorption, below the Tauc gap or under 0.25 eV in r²SCAN. A nearly gapless cell's index can be a fifth from the others'.", "check_against_measurements": {"summary": "Against measurements on chalcogenide films and glasses, this method's mean error, and its root-mean-square error in a change, were: density 3% low and 4% (32 cases, and 1 with no value); Young's modulus 14% low and 20% (32 cases); index 7% high and 11% (18 cases); dielectric constant κ 4% high and 24% (8 cases, and 2 with no value); Tauc gap 22% low and 29% (27 cases). Over amorphous materials of all sorts, they were 1% high and 2% for 50 bond lengths, and 1% high and 13% for 53 coordination numbers. Between like materials the Tauc gap did no better than predicting no change. There were too few cases to judge dielectric constant κ. No formation energy or thermal conductivity was compared.", "properties": {"density": {"bar": "met", "least_change_taken_as_resolved": "10%"}, "Young's modulus": {"bar": "missed, with an error in a change of 20%, against a bar of 13% and 44% for predicting no change", "least_change_taken_as_resolved": "22%"}, "refractive index": {"bar": "missed, with an error in a change of 11%, against a bar of 3.5% and 22% for predicting no change", "least_change_taken_as_resolved": "13%"}, "mean bond length": {"bar": "missed, with an error in a change of 2.7% among films, against a bar of 2% and 22% for predicting no change", "least_change_taken_as_resolved": "4%"}, "mean coordination number": {"bar": "missed, with an error in a change of 13% (15% among films), against a bar of 10% and 69% for predicting no change", "least_change_taken_as_resolved": "17%"}}, "failed": {"Tauc gap, between like materials": "an error in a change of 29%, against a bar of 9% and 24% for predicting no change"}}, "atoms_in_the_cell": {"Ge": 8, "Se": 14, "Te": 78}, "density_g_per_cm3": 5.509, "youngs_modulus_gpa": 19.409, "mean_coordination": 2.36, "mean_bond_length_angstrom": 2.732, "formation_energy_ev_per_atom": 0.07, "bulk_modulus_gpa": 15.665, "shear_modulus_gpa": 7.503, "failures": [], "structure_from_the_learned_potential": {"cubic_cell_side_angstrom": 15.164, "positions_angstrom": {"Ge": [[8.781, 10.453, 1.691], [11.189, 10.41, 11.53], [3.249, 13.776, 1.58], [5.248, 2.832, 7.96], [8.041, 11.876, 12.024], [11.035, 5.895, 9.977], [6.797, 12.993, 0.703], [9.375, 8.965, 10.599]], "Se": [[12.638, 4.534, 10.954], [2.972, 2.151, 8.133], [6.329, 10.859, 1.59], [7.233, 9.718, 11.319], [8.478, 13.087, 10.005], [10.056, 11.582, 13.275], [15.047, 6.52, 6.011], [12.076, 2.294, 8.349], [12.135, 11.834, 9.873], [5.742, 3.951, 5.898], [5.104, 8.393, 8.203], [5.43, 14.736, 1.621], [9.667, 6.882, 11.668], [5.572, 4.612, 9.545]], "Te": [[0.818, 13.048, 10.767], [3.357, 11.504, 9.907], [12.135, 7.625, 8.406], [2.87, 7.132, 2.909], [0.042, 2.202, 5.281], [8.439, 1.485, 4.158], [6.184, 13.214, 13.295], [4.254, 4.536, 13.975], [3.828, 10.608, 12.659], [0.973, 6.582, 13.741], [8.908, 0.749, 13.324], [14.125, 9.713, 3.285], [14.829, 5.983, 3.499], [2.054, 0.587, 2.769], [2.297, 13.833, 14.291], [6.152, 7.4, 1.459], [3.885, 1.035, 13.778], [10.738, 4.218, 14.376], [10.881, 13.969, 10.497], [12.253, 0.001, 14.954], [10.887, 5.575, 5.096], [8.656, 8.1, 0.376], [3.155, 8.042, 11.844], [9.08, 4.921, 3.049], [1.346, 4.52, 6.914], [3.39, 11.98, 5.561], [13.403, 12.963, 13.644], [0.107, 12.18, 0.313], [9.447, 4.468, 8.404], [11.793, 8.192, 14.991], [6.652, 2.56, 13.477], [3.155, 1.351, 11.129], [8.872, 1.095, 1.094], [11.429, 0.966, 4.487], [14.061, 13.089, 3.025], [10.712, 11.823, 5.104], [7.833, 13.983, 4.804], [12.583, 9.816, 5.626], [2.914, 11.411, 2.714], [1.986, 9.586, 5.991], [1.384, 13.824, 8.109], [1.21, 3.391, 11.477], [0.644, 9.097, 14.913], [3.298, 9.654, 0.292], [5.472, 6.859, 13.021], [12.803, 4.021, 3.887], [7.01, 1.039, 8.704], [6.466, 10.51, 7.763], [6.288, 10.78, 5.003], [9.471, 8.747, 7.955], [14.191, 5.391, 0.273], [15.006, 6.874, 9.846], [8.952, 9.661, 4.308], [14.706, 1.95, 13.13], [10.741, 2.747, 11.998], [7.932, 3.62, 10.69], [0.538, 3.098, 0.373], [5.578, 2.058, 4.188], [2.689, 4.375, 2.854], [9.279, 13.433, 1.357], [10.589, 0.686, 7.104], [13.866, 15.095, 10.849], [13.224, 13.842, 5.641], [13.25, 9.124, 12.535], [8.079, 4.818, 14.697], [14.254, 0.435, 1.746], [0.144, 9.613, 10.341], [3.95, 7.629, 5.49], [14.405, 0.95, 8.298], [12.115, 10.366, 1.49], [5.03, 3.677, 1.546], [5.996, 14.172, 7.059], [2.474, 0.859, 5.645], [2.396, 6.234, 8.977], [7.321, 6.629, 8.267], [7.02, 6.595, 3.955], [4.918, 13.76, 9.999], [14.774, 11.866, 6.995]]}}, "structure_relaxed_by_dft": {"cubic_cell_side_angstrom": 15.195, "positions_angstrom": {"Ge": [[8.822, 10.454, 1.722], [11.19, 10.534, 11.627], [3.203, 13.59, 1.55], [5.206, 2.854, 8.09], [8.026, 11.905, 12.128], [11.115, 5.974, 10.002], [6.863, 12.975, 0.688], [9.428, 9.05, 10.68]], "Se": [[12.7, 4.575, 11.025], [2.922, 2.223, 8.249], [6.391, 10.771, 1.393], [7.275, 9.73, 11.455], [8.418, 13.156, 10.102], [10.046, 11.728, 13.367], [14.358, 6.283, 5.514], [12.053, 2.296, 8.482], [12.096, 11.981, 9.917], [5.647, 4.091, 6.097], [5.274, 8.758, 8.273], [5.374, 14.564, 1.737], [9.741, 6.925, 11.707], [5.495, 4.616, 9.683]], "Te": [[0.995, 13.026, 10.778], [3.315, 11.442, 9.847], [12.405, 7.789, 8.637], [2.88, 7.232, 3.097], [15.144, 2.252, 5.263], [8.37, 1.514, 4.37], [6.173, 13.276, 13.337], [4.528, 4.475, 14.025], [3.72, 10.35, 12.723], [1.241, 6.32, 13.306], [9.071, 0.715, 13.586], [14.222, 9.722, 3.447], [14.633, 5.818, 2.86], [2.069, 0.375, 2.859], [2.427, 13.495, 14.206], [6.305, 7.289, 1.707], [4.111, 0.837, 13.989], [10.736, 4.23, 14.446], [10.768, 14.088, 10.561], [12.453, 0.34, 14.818], [11.339, 5.449, 4.96], [8.82, 7.96, 0.677], [3.508, 7.831, 11.579], [9.073, 4.675, 3.398], [0.767, 4.764, 6.816], [3.195, 12.142, 5.209], [13.305, 13.124, 13.649], [0.094, 12.144, 0.06], [9.56, 4.594, 8.348], [11.986, 8.159, 15.075], [6.753, 2.431, 13.3], [3.445, 1.129, 11.324], [8.788, 1.143, 1.345], [11.214, 0.994, 4.702], [14.109, 13.107, 2.978], [10.702, 11.841, 5.13], [7.696, 14.034, 4.888], [12.509, 9.847, 5.692], [2.777, 11.201, 2.593], [2.021, 9.766, 6.319], [1.444, 13.958, 8.044], [1.554, 3.242, 11.37], [0.804, 8.574, 14.855], [3.436, 9.23, 0.147], [5.71, 6.721, 12.971], [12.759, 3.698, 3.371], [7.063, 1.127, 8.7], [6.21, 11.056, 7.543], [6.111, 10.868, 4.784], [9.356, 8.911, 8.051], [14.548, 4.858, 15.045], [14.779, 7.248, 10.102], [8.812, 9.745, 4.407], [14.822, 1.928, 12.901], [10.841, 2.844, 12.051], [7.866, 3.817, 10.484], [1.107, 2.797, 0.267], [5.323, 2.213, 4.381], [2.447, 4.464, 2.697], [9.239, 13.53, 1.634], [10.797, 0.346, 7.411], [13.959, 15.116, 10.888], [13.242, 13.873, 5.543], [13.277, 9.381, 12.724], [7.983, 4.625, 14.648], [14.469, 0.452, 1.724], [15.193, 10.161, 10.416], [3.959, 7.782, 5.666], [14.449, 1.249, 8.486], [12.432, 10.397, 1.456], [5.047, 3.624, 1.911], [5.856, 14.329, 7.079], [2.359, 0.957, 5.865], [1.665, 7.133, 8.206], [7.328, 7.052, 8.249], [7.137, 6.526, 4.214], [5.047, 13.54, 10.133], [14.777, 12.039, 7.098]]}}, "run_times": ["melt and quench on a learned NEP in LAMMPS, and an anneal on PET-MAD-S 1.6, 6 runs (100 atoms): 946 to 1,174 s each on 4 vCPUs (AMD EPYC).", "r²SCAN+rVV10 relaxation in VASP, 6 runs (100 atoms): 1,436 to 2,438 s each on 16 vCPUs (AMD EPYC).", "a step, with no result, 4 runs: 97 to 20,696 s each on 16 vCPUs (AMD EPYC).", "r²SCAN+rVV10 elastic constants in VASP, 6 runs (100 atoms): 1,070 to 2,060 s each on 16 vCPUs (AMD EPYC, Intel Xeon).", "HSE06 levels in VASP, 4 runs (100 atoms): 202 to 277 s each on 16 vCPUs (AMD EPYC, Intel Xeon).", "r²SCAN optical spectrum in VASP, 4 runs (100 atoms): 676 to 911 s each on 16 vCPUs (AMD EPYC, Intel Xeon)."]}